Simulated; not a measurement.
{"formula": "BaYCuTe3", "space_group": "Cmcm", "property": "phonon spectrum", "method": {"name": "harmonic phonons by finite displacements in r²SCAN+rVV10", "program": "The DFT code for the forces and phonopy 4.13 for the interpolation, with our own scripts for the force constants and sums", "known_error": "In our tests of r²SCAN on insulators without moments, the highest optical frequency at Γ, without any longitudinal shift, was typically 1.3% from the measured one (91 crystals) and the entropy at 298 K 1.2% (62), with nine in ten within about 6 and 4%, but one soft polar mode was 30% too low."}, "notes": ["The force constants are from frozen waves at 6 distinct wavevectors, on a superlattice that is at least 8 Å across. One 10.5 Å across wasn't run, since it might have passed our limits on one calculation's memory, time or number of runs.", "The LO–TO splitting is from Born charges and ε∞ found by perturbation theory with r²SCAN.", "The optical frequencies at Γ are without the shift of the longitudinal modes.", "On a superlattice under 10 Å across the displacements may be off by 5% or more, since it has few of the long waves on which they rest.", "The sums over the modes are given whether or not the crystal survives to each temperature, and leave out anharmonicity and thermal expansion.", "An instability between the calculated wavevectors could be missed, as could a weak one to a uniform strain.", "The Debye temperature is that of a Debye spectrum with the same mean frequency, and can lie far from the usual one, which rests on the sound waves.", "The dispersion's lines are in the reciprocal axes of the conventional cell, and run from Γ up to the wave that doubles the primitive cell. A point with * is interpolated, which is least sure for the lowest branches, and can make a real mode imaginary. At ζ = 0 the longitudinal modes have their shift for that direction. On a superlattice under 10 Å across, a low mode with * can be off by half or more, as one was in our test of HfVGe.", "Wavevectors q are in the reciprocal axes of the conventional cell. After ≡ comes the shortest equivalent one.", "The values leave out spin–orbit coupling.", "The remaining notes are on the crystal's structure and ground state.", "r²SCAN+rVV10 puts Cu's and Ag's filled d levels too high, so such a compound's gap is typically 0.6 to 1.1 eV too narrow, and can close.", "With spin–orbit coupling a gap in r²SCAN+rVV10 is usually too narrow, so it needn't be nearer the real one than the gap without."], "structure": {"cell": {"a": 4.41, "b": 14.79, "c": 11.355}, "sites": [["Ba", "4c", 0, 0.2507, 0.25], ["Y", "4a", 0, 0, 0], ["Cu", "4c", 0, 0.5334, 0.25], ["Te", "4c", 0, 0.9306, 0.25], ["Te", "8f", 0, 0.3625, 0.5613]], "relaxed_in": "r²SCAN+rVV10", "starting_structure": "a measured one from the Crystallography Open Database"}, "values": {"has_imaginary_modes": false, "highest_frequency_cm-1": 200, "optical_frequencies_at_gamma_cm-1": [37, 45, 50, 52, 55, 56, 61, 69, 74, 74, 77, 87, 88, 90, 100, 108, 117, 118, 124, 125, 126, 128, 129, 129, 132, 134, 137, 142, 143, 164, 173, 173, 177], "highest_longitudinal_frequency_at_gamma_cm-1": 200, "frequencies_at_zone_boundary_cm-1": {"q = (1, 0, 0) ≡ (0, 1, 0)": [14, 37, 38, 42, 46, 47, 49, 52, 52, 57, 64, 64, 70, 83, 86, 93, 94, 98, 106, 116, 123, 124, 127, 128, 129, 129, 131, 134, 135, 136, 139, 142, 171, 173, 174, 186], "q = (0, 0, 1/2)": [20, 20, 28, 28, 44, 44, 53, 53, 65, 65, 77, 77, 80, 80, 87, 87, 94, 94, 105, 105, 121, 121, 125, 125, 127, 127, 131, 131, 138, 138, 142, 142, 170, 170, 192, 192], "q = (1, 0, 1/2) ≡ (0, 1, 1/2)": [35, 35, 42, 42, 43, 43, 49, 49, 55, 55, 74, 74, 76, 76, 88, 88, 100, 100, 103, 103, 121, 121, 127, 127, 129, 129, 130, 130, 136, 136, 138, 138, 178, 178, 183, 183], "q = (1/2, 1/2, 0)": [48, 48, 53, 54, 54, 56, 60, 61, 70, 72, 78, 79, 80, 83, 88, 95, 103, 110, 115, 115, 120, 122, 125, 127, 131, 132, 135, 138, 138, 139, 140, 140, 162, 164, 168, 171], "q = (1/2, 1/2, 1/2)": [50, 50, 52, 52, 57, 57, 65, 65, 76, 76, 78, 78, 84, 84, 91, 91, 100, 100, 115, 115, 119, 119, 125, 125, 130, 130, 136, 136, 137, 137, 140, 140, 165, 165, 174, 174]}, "dispersion_cm-1": {"(ζ, 0, 0)": {"ζ = 0": [0, 0, 0, 37, 45, 50, 53, 55, 56, 61, 69, 74, 75, 77, 88, 88, 90, 100, 108, 117, 118, 124, 125, 126, 128, 129, 129, 134, 137, 142, 143, 164, 173, 173, 175, 177], "ζ = 1/2*": [49, 51, 52, 52, 53, 59, 59, 62, 68, 71, 78, 79, 79, 83, 88, 97, 103, 112, 113, 115, 119, 123, 125, 128, 131, 132, 134, 138, 138, 139, 140, 140, 162, 165, 167, 171], "ζ = 1": [14, 37, 38, 42, 46, 47, 49, 52, 52, 57, 64, 64, 70, 83, 86, 93, 94, 98, 106, 116, 123, 124, 127, 128, 129, 129, 131, 134, 135, 136, 139, 142, 171, 173, 174, 186]}, "(0, ζ, 0)": {"ζ = 0": [0, 0, 0, 37, 45, 50, 52, 55, 56, 61, 69, 74, 77, 78, 87, 88, 100, 101, 108, 117, 124, 124, 125, 126, 128, 129, 130, 132, 134, 137, 142, 143, 164, 173, 177, 187], "ζ = 1/2*": [13, 26, 34, 38, 43, 48, 49, 51, 52, 63, 63, 67, 73, 85, 86, 91, 99, 99, 107, 117, 119, 125, 126, 127, 128, 129, 132, 134, 136, 136, 139, 142, 168, 173, 175, 186], "ζ = 1": [14, 37, 38, 42, 46, 47, 49, 52, 52, 57, 64, 64, 70, 83, 86, 93, 94, 98, 106, 116, 123, 124, 127, 128, 129, 129, 131, 134, 135, 136, 139, 142, 171, 173, 174, 186]}, "(0, 0, ζ)": {"ζ = 0": [0, 0, 0, 38, 45, 50, 52, 55, 56, 64, 69, 74, 75, 77, 87, 90, 94, 100, 108, 117, 118, 124, 125, 126, 128, 129, 129, 132, 137, 141, 142, 143, 167, 173, 177, 200], "ζ = 1/4*": [9, 15, 24, 34, 39, 52, 53, 53, 61, 68, 69, 76, 76, 78, 85, 89, 93, 102, 107, 110, 120, 123, 125, 126, 127, 127, 130, 132, 137, 140, 141, 142, 168, 172, 183, 198], "ζ = 1/2": [20, 20, 28, 28, 44, 44, 53, 53, 65, 65, 77, 77, 80, 80, 87, 87, 94, 94, 105, 105, 121, 121, 125, 125, 127, 127, 131, 131, 138, 138, 142, 142, 170, 170, 192, 192]}}, "density_of_states": {"bin_width_cm-1": 10, "percent_of_modes": [0, 0, 1, 2, 7, 11, 5, 8, 6, 5, 7, 6, 11, 14, 4, 2, 4, 5, 1, 0]}, "mean_frequency_cm-1": 103, "mean_frequency_by_element_cm-1": {"Ba": 78, "Y": 131, "Cu": 101, "Te": 103}, "debye_temperature_of_the_mean_frequency_K": 197, "widest_gap_cm-1": 0, "zero_point_energy_meV_per_atom": 19.1, "vibrational_free_energy_meV_per_atom": {"50 K": 18, "100 K": 10, "200 K": -19, "298 K": -60, "600 K": -231, "1000 K": -518}, "vibrational_entropy_J_per_K_mol_atoms": {"50 K": 8.0, "100 K": 19.9, "200 K": 35.4, "298 K": 45.0, "600 K": 62.3, "1000 K": 75.0}, "isochoric_heat_capacity_J_per_K_mol_atoms": {"50 K": 13.1, "100 K": 20.5, "200 K": 23.7, "298 K": 24.4, "600 K": 24.8, "1000 K": 24.9}, "isochoric_specific_heat_at_298_K_J_per_g_K": 0.217, "mean_on_site_force_constant_N_per_m": {"Ba": 56, "Y": 100, "Cu": 43, "Te": 90}, "rms_displacement_along_one_axis_at_298_K_Å": {"Ba": 0.121, "Y": 0.104, "Cu": 0.14, "Te": 0.103}, "rms_displacement_along_one_axis_at_0_K_Å": {"Ba": 0.043, "Y": 0.042, "Cu": 0.056, "Te": 0.04}, "rms_displacement_by_axis_at_298_K_Å": {"Ba": {"a": 0.096, "b": 0.12, "c": 0.142}, "Y": {"a": 0.099, "b": 0.109, "c": 0.102}, "Cu": {"a": 0.148, "b": 0.134, "c": 0.138}, "Te": {"a": 0.099, "b": 0.105, "c": 0.106}}}, "ground_state": {"method": "r²SCAN+rVV10", "program": "dft", "energy_above_hull_meV_per_atom": 0, "magnetic_order": "none"}, "notes_on_the_results": {"notes": ["The zone's boundary is listed only where a wave doubles the cell. The softest mode there has 52% of its kinetic energy on Te, 26% on Ba and 19% on Y, and moves the atoms mostly along c.", "The spectrum has no gap wider than 6 cm⁻¹."]}, "run_times": {"this_property": ["r²SCAN+rVV10 single point, 56 runs: from 15 s (12 atoms, 192 k-points) to 3.1 min (24 atoms, 96 k-points) on 16 vCPUs, summing to 66 min.", "r²SCAN DFPT permittivity and Born charges with their ground state (12 atoms, 80 k-points, 605-point k-mesh for the density and further k-points of its own for the field's response): 2.6 min on 16 vCPUs (AMD EPYC).", "phonopy, phonon spectrum and thermal properties from given force constants (12 atoms): 4 s on 4 vCPUs (Intel Xeon).", "phonopy, phonon density of states from given force constants (12 atoms): 2 s on 4 vCPUs (Intel Xeon).", "phonopy, phonon dispersion from given force constants (12 atoms): 1 s on 4 vCPUs (Intel Xeon).", "Together these used 18 vCPU-hours."]}}